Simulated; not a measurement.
{"formula": "K6MoP4", "space_group": "P6_3mc", "property": "effective masses", "method": {"name": "r²SCAN+rVV10 without spin–orbit coupling or phonons, as the bare bands' conductivity masses, averaged over each edge's carriers at 300 K", "program": "The DFT code and BoltzTraP2 26.3.1", "known_error": "We have no test on bands as narrow as its holes', whose masses depend strongly on the functional, and whose real carriers often hop as small polarons, while in our tests the electrons' masses of 12 semiconductors were 8% off HSE06's."}, "notes": ["A carrier's mass is the harmonic mean over directions.", "The distance to the next band is the least at one k-point, among the states within 0.1 eV of the edge.", "A density-of-states mass gives the effective density of states at 300 K, and can lie under the conductivity mass where a band isn't parabolic."], "caution": "The crystal's structure or ground state is in some doubt; see the notes after the results.", "values": {"electron_mass_mₑ": 2.1, "electron_masses_by_direction_mₑ": {"in the ab plane": 1.6, "along c": 5.2}, "electron_density_of_states_mass_mₑ": 3.6, "effective_density_of_conduction_states_at_300_K_per_cm3": 1.7e+20, "conduction_bottom_at": "K", "distance_to_the_next_conduction_band_eV": 0.05, "hole_mass_mₑ": 4.1, "hole_masses_by_direction_mₑ": {"in the ab plane": 3.2, "along c": 8.6}, "hole_density_of_states_mass_mₑ": 3.1, "effective_density_of_valence_states_at_300_K_per_cm3": 1.4e+20, "valence_top_at": "Γ", "distance_to_the_next_valence_band_eV": 0.0}, "structure": {"cell": {"a": 9.984, "c": 7.897}, "sites": [["K", "6c", 0.1458, 0.8542, 0], ["K", "6c", 0.4683, 0.5317, 0.3151], ["Mo", "2b", "1/3", "2/3", 0.7065], ["P", "2b", "1/3", "2/3", 0.9976], ["P", "6c", 0.2058, 0.7942, 0.6137]], "relaxed_in": "r²SCAN+rVV10", "starting_structure": "a calculated one from the Alexandria database"}, "ground_state": {"method": "r²SCAN+rVV10", "program": "dft", "energy_above_hull_meV_per_atom": 0, "magnetic_order": "none"}, "notes_on_the_results": {"notes": ["The remaining notes are on the crystal's structure and ground state.", "At its size, the gap in r²SCAN+rVV10 is typically 20 to 40% too narrow, by our tests, and can be under half the real one."]}, "run_times": {"this_property": ["r²SCAN+rVV10 single point with band energies, 5 runs (22 atoms, 3×3×3 k-mesh): from 6 s (bands at 20 k-points) to 41 s (bands at 320 k-points) on 16 vCPUs (AMD EPYC), summing to 2.1 min.", "BoltzTraP2, band interpolation and Boltzmann transport (22 atoms, 10 bands, 222 irreducible k-points): 3 s on 4 vCPUs (AMD EPYC).", "Together these used 34 vCPU-minutes."]}}